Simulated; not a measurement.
{"step": "SiHF2* → SiF2* + H*", "face": "CoSi₂(111)", "about": "Part of a network of reactions for the thermal atomic layer deposition of CoSi2 on itself. The slab was cut from the crystal at rev-vdW-DF2's lattice (a = 5.349 Å), and is 10.7 Å thick, with its lowest 50% of atoms held and Si outermost. In rev-vdW-DF2 it had the lowest surface energy of 18 endings of 9 low-index faces that aren't polar, each in its smallest cell, at chemical potentials midway between those of the film's equilibria with its two neighbouring solids. In rev-vdW-DF2's tests of this slab with Cl, CO and an adatom, a finer k-mesh than the energies' moved an energy of adsorption by up to 0.02 eV (1.6%), a wider cell (where the site was the same) by 0.01 eV (1.2%), and more held layers by 0.09 eV (7.5%), where the percentages are of those energies' mean size.", "method": "Plane-wave PAW DFT in our DFT code. rev-vdW-DF2 made the structures and vibrations, from starts that learned potentials proposed, and r²SCAN+rVV10, optB88-vdW and RPBE are single points on those structures. optB88-vdW is close kin to rev-vdW-DF2, so their agreement shows little, and RPBE has no dispersion, so it binds large fragments too weakly. A star marks what is adsorbed. Each fragment is alone in its cell on a clean face, where a film that grows is crowded and rough. Energies are electronic, with no zero-point energy unless they say so. The slab is Co36Si72, with its lowest 54 atoms held, in a cell of 1.12 nm² by 27.5 Å, with a dipole correction. Its k-mesh is 2×2 shifted for structures and 3×3 shifted for energies, which are extrapolated from a Gaussian smearing of 0.2 eV. Each energy had a search for lower electronic states. rev-vdW-DF2's also tested for a magnet, and the other methods have spin only where it found one. Wavenumbers are with the slab held still, so by the reduced mass the stretch of a bond to one of its atoms is too low, by up to about half where that atom is much the lighter. Reactants and products are each at their lowest found, and apart, from runs that aren't among those timed here. Atoms count as bonded within 1.22 times the sum of their covalent radii plus 0.1 Å, and hollows of different stacking aren't told apart.", "search": "The learned potential PET-MAD began 18 scans and 40 guesses with the bonds half made, and refined the lowest, which it also tried at 24 other places. Another learned potential climbed from 32 copies of the lowest tops. DFT tried 2 of the lowest paths, and a lower one may exist. Moves between sites and conformers are taken to be faster than the step. One calculator jumped between all these structures, which is the likely cause of any warning on its trajectory's energy.", "known_errors": ["Against 15 barriers of small molecules on Ru, Rh, Ir and NiAl, derived from measurements (three are those of functionals that match molecular beams, one of them RPBE), the mean absolute error was 0.41 eV (46% of the mean size) in rev-vdW-DF2, 0.50 (55%) in r²SCAN+rVV10, 0.35 (39%) in optB88-vdW and 0.16 (18%) in RPBE. On average rev-vdW-DF2 put the 7 from the gas 0.56 eV (77%) too low, the 5 splittings on the surface 0.29 eV (31%) too low and the 3 recombinations 0.28 eV (22%) too high. In rev-vdW-DF2, 29 differences between them of over 0.2 eV (0.87 on average) were 58% off, and 86% had the right sign. So rev-vdW-DF2 missed our pass mark (0.2 eV and 25%, with differences under 50% off and 85% right in sign). RPBE met it. Trends between faces are barely tested. No measured case had a halogen, a precursor or a large ligand, or was on Mo or a silicide.", "A random 162 steps were searched again on PET-MAD alone, about three times as hard and from another seed. In rev-vdW-DF2 its top was over 0.1 eV lower (about 14% of a typical barrier) in 24, and that much higher in 11. Only 10 of the lower ones were converged saddles that lead to the products, and those were at most 0.5 eV lower.", "As a test of the program alone, VASP made r²SCAN+rVV10 single points on the same structures for 1099 steps of smaller fragments without spin. Its barriers differed from our DFT code's by a mean 0.004 eV (0.6% of their mean size), and by at most 0.03."], "outcome": "The top is a saddle that was converged on DFT's forces, with a negative curvature along its mode. DFT relaxations from its two sides gave the structures before and after it. Those could stop at 0.05 eV/Å, so either may be a shelf and no true minimum.", "top_above_the_reactants_eV": {"rev-vdW-DF2": 0.33, "r²SCAN+rVV10": 0.2, "optB88-vdW": 0.38, "RPBE": 0.34, "range": "0.18 eV, 58% of their mean size (0.18 eV without RPBE)"}, "reaction_energy_eV": {"rev-vdW-DF2": -0.14, "r²SCAN+rVV10": -0.32, "optB88-vdW": -0.05, "RPBE": -0.15, "range": "0.27 eV, 164% of their mean size (0.27 eV without RPBE)", "signs": "agree"}, "rates": {"about": "By transition-state theory, at kT/h over the highest in free energy of the top and the two sides, with no tunnelling, diffusion or count of equivalent paths. Where two fragments meet, a constant is per site, and is to be multiplied by both coverages. The adsorbate's atoms vibrate harmonically on a rigid slab, with imaginary modes and those under 50 cm⁻¹ raised to that, which understates the entropy of what is loosely bound.", "°C": [200, 300, 400], "forward": {"rev-vdW-DF2_zero_point_change_to_the_top_eV": -0.05, "rev-vdW-DF2_prefactor_over_the_top_at_300_°C_per_s": "1.6e+12", "log10_rate_constant_per_s": {"rev-vdW-DF2": [9.2, 9.7, 10.1], "r²SCAN+rVV10": [10.6, 10.9, 11.1], "optB88-vdW": [8.6, 9.2, 9.7], "RPBE": [9.0, 9.6, 10.0], "range": [2.0, 1.7, 1.4], "range_without_RPBE": [2.0, 1.7, 1.4]}}, "backward": {"rev-vdW-DF2_zero_point_change_to_the_top_eV": -0.01, "rev-vdW-DF2_prefactor_over_the_top_at_300_°C_per_s": "2.8e+12", "log10_rate_constant_per_s": {"rev-vdW-DF2": [7.5, 8.4, 9.0], "r²SCAN+rVV10": [6.9, 7.9, 8.6], "optB88-vdW": [7.8, 8.7, 9.2], "RPBE": [7.2, 8.2, 8.8], "range": [0.9, 0.8, 0.6], "range_without_RPBE": [0.9, 0.8, 0.6]}}}, "in_rev-vdW-DF2": {"apart": {"SiHF2*": "Si to 1 Co and 2 Si", "SiF2*": "Si to 1 Co and 1 Si", "H*": "H to 1 Co and 1 Si"}, "along_the_path": {"before": {"eV_against_the_top_on_the_structures_mesh": -0.1, "parting_Si2–H3_Å": 1.76, "bonded": "Si to 1 Co and 1 Si; H to 1 Si"}, "top": {"eV_against_the_top_on_the_structures_mesh": 0.0, "parting_Si2–H3_Å": 2.37, "bonded": "Si to 1 Co and 2 Si; H to 1 Si"}, "after": {"eV_against_the_top_on_the_structures_mesh": -0.08, "parting_Si2–H3_Å": 3.02, "bonded": "Si to 1 Co and 1 Si; H to 1 Si"}}, "at_the_top": {"bonds_to_the_slab_Å": {"Si2–Co(s)": [2.14], "Si2–Si(s)": [2.63, 2.65], "H3–Si(s)": [1.53]}, "own_bonds_Å": {"F1–Si2": 1.6, "Si2–F4": 1.6}, "bader_charge_e": -0.43, "bader_charges_e": {"F1": -0.85, "Si2": 1.87, "H3": -0.6, "F4": -0.85}, "work_function_eV": {"clean": 5.15, "with_it": 5.28}, "d_band_centre_of_the_bonded_atoms_when_clean_eV": -1.26, "largest_move_of_a_slab_atom_Å": 0.21, "wavenumbers_cm-1": "67i 59 122 167 181 212 381 456 507 837 865 1879", "structure_Å": "F1 0.00 0.00 2.79; Si2 -0.92 0.61 1.63; H3 -2.65 -1.02 1.61; F4 -2.05 1.36 2.48; Co(s) -0.58 0.36 -0.47; Si(s) -2.53 -0.82 0.09; Si(s) -0.52 2.65 0.02"}}, "run_times": ["a search for a fragment's poses with the learned potential PET-MAD (112 atoms): 810 s on 16 vCPUs (AMD EPYC).", "a search for a step's saddles with the learned potential PET-MAD (112 atoms): 1,120 s on 16 vCPUs (Intel Xeon).", "rev-vdW-DF2 search for a saddle and its ends in our DFT code, with the learned potential PET-MAD choosing the steps (112 atoms): 626 s on 16 vCPUs (AMD EPYC).", "rev-vdW-DF2 relaxation of a slab in our DFT code (108 atoms): 32 s on 16 vCPUs (AMD EPYC).", "rev-vdW-DF2 single point on a slab in our DFT code, with a search for lower electronic states, 3 runs (108 to 112 atoms): 19 to 283 s each on 16 vCPUs (AMD EPYC).", "r²SCAN+rVV10 single point on a slab in our DFT code, with a search for lower electronic states, 2 runs (108 to 112 atoms): 115 to 164 s each on 16 vCPUs (AMD EPYC).", "optB88-vdW single point on a slab in our DFT code, with a search for lower electronic states, 2 runs (108 to 112 atoms): 45 s each on 16 vCPUs (AMD EPYC).", "RPBE single point on a slab in our DFT code, with a search for lower electronic states, 2 runs (108 to 112 atoms): 34 to 292 s each on 16 vCPUs (AMD EPYC, Intel Xeon).", "searches for saddles and their ends with a learned potential, and not DFT (112 atoms): 15 s on one shared H100.", "rev-vdW-DF2 force constants of an adsorbate by finite differences in our DFT code (112 atoms): 1,354 s on 16 vCPUs (Intel Xeon)."]}